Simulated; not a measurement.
{"material": "amorphous Hf₈₃Si₁₇ oxide", "nominal_atomic_percent": {"Hf": 27.67, "O": 66.67, "Si": 5.67}, "how_its_cells_were_made": "The learned potential PET-MAD-S 1.6 cooled 6 melts of about 101 atoms (starting temperature 4300 to 4500 K) at 94 to 99 K/ps, with its pressure corrected to DFT's, to 45% of their starting temperature, and then to 300 K in a few ps. VASP, in r²SCAN+rVV10 without spin, then relaxed each glass's atoms and volume at 0 K. Springs kept the hot anions from pairing. So fast a quench leaves more disorder than a real glass has, and the composition may really crystallise or unmix.", "cell": "Number 1 of 6. One cell's values scatter about the glass's.", "atoms_in_the_cell": {"Hf": 28, "O": 68, "Si": 6}, "structure": {"method": "A learned potential's quench, last relaxed in r²SCAN+rVV10 by our DFT code.", "cubic_cell_side_angstrom": 10.698, "positions_angstrom": {"Hf": [[5.24, 2.37, 5.43], [10.6, 2.99, 1.25], [4.89, 0.69, 2.56], [6.49, 5.54, 4.44], [6.51, 8.69, 3.59], [0.9, 5.27, 6.77], [9.49, 8.02, 1.6], [0.64, 2.37, 5.36], [3.35, 3.64, 3.09], [6.91, 8.04, 6.5], [7.69, 3.09, 2.57], [3.01, 10.57, 4.85], [10.44, 0.26, 2.61], [8.39, 3.76, 6.37], [0.32, 8.42, 4.45], [7.16, 9.92, 0.46], [3.98, 9.63, 9.92], [2.96, 1.85, 7.79], [5.0, 4.93, 7.99], [7.79, 0.91, 7.88], [2.64, 4.56, 10.69], [0.57, 5.12, 3.53], [0.21, 10.64, 9.99], [9.37, 6.31, 9.17], [1.5, 7.62, 9.85], [5.04, 2.07, 10.36], [3.43, 6.94, 4.53], [10.41, 2.78, 8.67]], "O": [[6.86, 2.89, 0.63], [0.55, 1.09, 0.91], [1.61, 3.91, 1.94], [5.39, 7.29, 5.23], [8.82, 7.27, 7.39], [4.3, 0.82, 6.28], [4.15, 2.34, 1.52], [4.14, 0.66, 8.96], [0.75, 6.47, 8.37], [0.96, 10.33, 4.25], [5.99, 3.64, 9.25], [4.78, 4.3, 4.42], [10.36, 7.01, 0.07], [5.81, 6.33, 0.25], [8.14, 9.61, 7.6], [6.86, 0.71, 9.61], [7.8, 3.93, 4.44], [8.03, 7.73, 9.96], [6.18, 6.64, 8.37], [6.69, 5.0, 2.39], [7.1, 9.52, 5.26], [9.64, 4.27, 2.45], [7.01, 2.05, 6.34], [7.52, 8.11, 1.78], [7.71, 7.11, 4.61], [3.2, 8.09, 8.66], [3.59, 6.39, 6.67], [3.41, 2.92, 9.61], [6.72, 10.38, 2.34], [0.81, 9.18, 1.59], [6.66, 4.95, 6.47], [1.86, 1.06, 6.18], [9.79, 4.7, 7.77], [8.05, 5.1, 9.97], [8.95, 1.62, 2.19], [2.09, 6.37, 0.45], [3.52, 5.42, 9.13], [10.27, 4.45, 5.32], [4.23, 3.33, 6.96], [2.36, 8.33, 3.47], [5.2, 8.78, 7.33], [2.64, 5.65, 3.33], [5.15, 6.87, 2.91], [5.82, 8.72, 10.09], [9.23, 9.93, 0.64], [6.2, 2.04, 3.49], [9.5, 9.27, 3.32], [3.7, 1.78, 4.05], [9.2, 2.95, 10.47], [1.94, 9.7, 9.93], [1.39, 3.42, 7.33], [5.08, 0.14, 0.58], [10.49, 6.92, 3.04], [8.15, 2.95, 8.4], [1.21, 1.37, 8.88], [10.39, 8.97, 6.22], [1.89, 3.8, 4.7], [0.33, 2.02, 3.45], [4.2, 4.79, 1.46], [2.95, 8.74, 5.94], [9.53, 0.83, 8.84], [0.77, 3.84, 10.17], [3.44, 8.64, 0.95], [4.75, 9.8, 3.92], [1.2, 6.59, 5.22], [10.42, 8.86, 8.89], [9.7, 2.15, 6.57], [2.84, 10.67, 2.53]], "Si": [[6.49, 7.25, 9.83], [3.8, 7.99, 7.15], [9.54, 8.76, 7.54], [5.44, 5.79, 1.69], [2.4, 9.18, 2.05], [7.64, 3.52, 9.94]]}}, "density": {"method": "The volume that VASP's r²SCAN+rVV10 gave after the learned potential's quench.", "known_error": "It was 4% from the measured density (root mean square) in 45 oxide glasses and dense films.", "g_per_cm3": 8.48}, "thermal_conductivity": {"method": "Calculated by the harmonic theory of Allen and Feldman, in r²SCAN+rVV10 without spin, by our plane-wave PAW DFT code. That relaxed the cell's atoms again at its volume, to 0.003 eV/Å, and found its force constants by perturbation theory, at 500 eV and Γ. They were interpolated to 4×4×4 wavevectors, with the long-ranged forces of the Born charges. A mode's diffusivity sums its couplings to the others by the heat flux, and we gave that sum's delta function a Gaussian's standard deviation of 1.2 meV, which is four spacings of the lower half of the modes. The modes have Bose–Einstein statistics, and the structure is frozen at every temperature. Anharmonicity, the long free paths of sound waves, any electrons' heat and a film's interfaces are left out.", "known_error": "It usually reads low, and it failed its check on films. For about 55 bulk oxide glasses at room temperature, it gave a median 0.8 of the measured value, and 0.65 to 1.1 for eight in ten. About a quarter of those were measured as diffusivities, which we multiplied by our own heat capacities. For 19 oxide and nitride films the median was 0.8 too, but that range was 0.5 to 1.6, and it predicted the changes between one laboratory's films no better than assuming none. In–Zn and In–Ga–Zn oxides read 0.45 to 0.75, and no oxide of Hf or Zr could be checked. Other temperatures are nearly unchecked, and the cold values can be much lower still, as Si₃N₄'s was at 100 K.", "cautions": ["Some of these results are doubtful; see the notes after them."], "at_300_k_w_per_m_k": 0.812, "along_x_y_and_z_at_300_k_w_per_m_k": [0.78, 0.769, 0.886], "by_temperature_w_per_m_k": {"100 K": 0.392, "150 K": 0.545, "200 K": 0.662, "250 K": 0.749, "300 K": 0.812, "400 K": 0.892, "500 K": 0.937, "600 K": 0.965}, "notes_on_the_results": {"cautions": ["In this cell, some interpolated modes away from Γ are imaginary, and are left out."]}}, "dielectric_response": {"method": "Perturbation theory in r²SCAN+rVV10 by our DFT code, on a shifted 2×2×2 mesh, with the ions' part from the harmonic modes at Γ. One soft mode can dominate that part in a cell.", "known_error": "These weren't themselves checked against measurements. In 356 oxide cells both constants were a median 2% above those of a method in VASP, whose static constant erred by about 25% against measured oxides. That one was 1.6 to 1.8 times too high for five of nine films with much La or Zr, and only 0.4 to 0.6 of the four highest measured constants, those of Nb₂O₅, SrTa₂O₆, LaLuO₃ and a bismuth borate.", "electronic_dielectric_constant": 4.09, "static_dielectric_constant": 17.6, "mean_born_charges_e": {"Hf": 4.92, "O": -2.35, "Si": 3.65}}, "run_times": ["r²SCAN+rVV10 relaxation, perturbation theory with a field and Allen–Feldman sums in our DFT code (102 atoms): 742 s on 16 vCPUs (AMD EPYC)."]}